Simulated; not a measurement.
{"formula": "BiSnSbO6", "space_group": "P312", "property": "point defect", "of": {"defect": "N on O's site"}, "method": {"name": "HSE06 supercell at one k-point, with the atoms held where r²SCAN left them after a search in PBEsol, and corrected for its size", "program": "VASP 6.6.1, with our DFT code for the band gap and the permittivities, and pydefect 0.10.1 for the correction"}, "notes": ["Charges from +1 to −1 were calculated, in a supercell of 72 atoms whose images lie 9.9 Å apart. There, at one mean-value k-point, away from Γ, VASP relaxed ten defect structures with PBEsol, and then, with r²SCAN, the best at each charge that the defect held. A relaxation stops, often at its first step in the second functional, once it is predicted to gain under 4 meV more in the first or 8 meV in the second, and that gain is counted. One that runs out of steps may have up to 50 meV left. The size correction (after Kumagai and Oba) uses a static permittivity of 23 to 25 by axis.", "Only the nearest neighbours are listed, so longer bonds may be left out.", "In such a compound of Bi, HSE06's gap may be too wide as well as too narrow, and the levels' depths err with it.", "The remaining notes are on the crystal's structure and ground state.", "With spin–orbit coupling a gap in r²SCAN is usually too narrow, so it needn't be nearer the real one than the gap without."], "caution": "Some of these results are doubtful; see the notes after them.", "structure": {"cell": {"a": 5.357, "c": 4.965}, "sites": [["Bi", "1a", 0, 0, 0], ["Sn", "1d", "1/3", "2/3", 0.5], ["Sb", "1f", "2/3", "1/3", 0.5], ["O", "6l", 0.3697, 0.01, 0.2791]], "relaxed_in": "r²SCAN", "starting_structure": "a calculated one, made by putting other elements into a structure from the Materials Project or the Crystallography Open Database and relaxing it with the learned potential PET-OMat"}, "values": {"host_band_gap_eV": 3.45, "stable_charges": [0, -1], "transition_levels": [{"charges": "0/-1", "above_valence_band_eV": 1.16, "below_conduction_band_eV": 2.28}]}, "ground_state": {"method": "r²SCAN", "program": "our DFT code", "energy_above_hull_meV_per_atom": 30, "magnetic_order": "none"}, "notes_on_the_results": {"notes": ["VASP then ran HSE06 on two of the defect's structures and on the perfect cell, with the atoms held. Those are the states that were stable in r²SCAN or might become so, and the hybrid hasn't tested any other charge. The valence-band top is the perfect cell's highest level, moved by r²SCAN's step from its k-point to the true top, and the gap of 3.4 eV is HSE06's by our DFT code. These values leave out spin–orbit coupling, which narrows the ground state's gap by 0.39 eV.", "As the Fermi level rises through the gap, the defect's charge goes from 0 to −1. (0/−1) lies 1.16 eV above the valence-band top and 2.28 eV below the conduction-band bottom. No positive state was found to be stable in the gap.", "Counting from the valence-band top, the study from r²SCAN's energies, in the same gap, has (0/−1) at 1.20 eV.", "At a charge of −1, it has 1 Sb at 1.99 Å, 1 Sn at 2.05 Å and 1 Bi at 2.21 Å, where O had 1 Sb at 1.99 Å, 1 Sn at 2.07 Å and 1 Bi at 2.40 Å. At a charge of 0, with one unpaired electron and 81% of the atoms' spin on one N, it has 1 Sb at 2.07 Å, 1 Sn at 2.12 Å and 1 Bi at 2.38 Å, where O had 1 Sb at 1.99 Å, 1 Sn at 2.07 Å and 1 Bi at 2.40 Å.", "Another form of this crystal is 1 meV per atom lower, so this one may be unstable to a distortion that this supercell can't hold.", "The remaining notes are on the crystal's structure and ground state.", "Without spin–orbit coupling, a wide gap in r²SCAN of an oxide of Bi is typically within about 10% of the measured edge of absorption."], "on_the_method": {"known_error": "Only two deep acceptors' levels were checked, which were 0.06 and 0.13 eV deeper than measured."}}, "run_times": {"this_property": ["Our DFT code, r²SCAN single point (9 atoms, 96 k-points): 7 s on 4 vCPUs (AMD EPYC).", "Our DFT code, HSE06 single point with band energies (9 atoms, 96 k-points, bands at 2 k-points): 46 s on 16 vCPUs (Intel Xeon).", "Our DFT code, r²SCAN single point with band energies (9 atoms, 150 k-points, bands at 4 k-points): 14 s on 4 vCPUs (Intel Xeon).", "Our DFT code, r²SCAN DFPT Γ-point phonons, permittivity and Born charges with their ground state (9 atoms, 96 k-points, further k-points of its own for the field's response): 39 s on 16 vCPUs (Intel Xeon).", "pydefect, finite-size charge corrections, 10 runs: 2 to 3 s each on 4 vCPUs, summing to 25 s.", "Its runs, timed or not, include those on the perfect crystal, and the semilocal search for the defect's structures."]}}